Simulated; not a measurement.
{"formula": "KMnVS3", "space_group": "Cmcm", "property": "effective masses", "method": {"name": "r²SCAN without spin–orbit coupling or phonons, as the bare bands' conductivity masses, averaged over each edge's carriers at 300 K", "program": "The DFT code and BoltzTraP2 26.3.1", "known_error": "We have no test on magnets, whose masses depend strongly on the functional."}, "notes": ["A carrier's mass is the harmonic mean over directions.", "The distance to the next band is the least at one k-point, among the states within 0.1 eV of the edge.", "The masses are averaged over magnetic domains.", "The moments are held in their order, which a real crystal may have lost at 300 K. Another order, even of nearly the same energy, can halve or double a heavy mass.", "Values are capped at 50 mₑ. A heavier mass is only rough, and the interpolation's noise can make it far too light.", "The remaining notes are on the crystal's structure and ground state.", "r²SCAN can choose the wrong magnetic order, or give one to a crystal that really has none."], "caution": "Some of these results are doubtful; see the notes after them.", "values": {"electron_mass_mₑ": 0.91, "electron_masses_by_direction_mₑ": {"along c": 0.47, "along a": 0.87, "along b": "over 50"}, "electron_density_of_states_mass_mₑ": 3.4, "effective_density_of_conduction_states_at_300_K_per_cm3": 1.6e+20, "distance_to_the_next_conduction_band_of_its_spin_eV": 0.28, "hole_mass_mₑ": 0.39, "hole_masses_by_direction_mₑ": {"along c": 0.18, "along a": 0.45, "along b": "over 50"}, "hole_density_of_states_mass_mₑ": 1.1, "effective_density_of_valence_states_at_300_K_per_cm3": 3.1e+19, "distance_to_the_next_valence_band_of_its_spin_eV": 0.39}, "structure": {"cell": {"a": 3.714, "b": 14.333, "c": 9.546}, "sites": [["K", "4c", 0, 0.2529, 0.25], ["Mn", "4c", 0, 0.5308, 0.25], ["V", "4a", 0, 0, 0], ["S", "4c", 0, 0.9348, 0.25], ["S", "8f", 0, 0.3858, 0.5476]], "relaxed_in": "r²SCAN", "starting_structure": "a calculated one from the Alexandria database"}, "ground_state": {"method": "r²SCAN", "program": "dft", "energy_above_hull_meV_per_atom": 61, "magnetic_order": "antiferromagnetic"}, "notes_on_the_results": {"notes": ["Electrons: 0.47 mₑ along c, 0.87 along a and 1400 along b, with a harmonic mean of 0.91. Their density-of-states mass, with all bands and valleys, is 3.37 mₑ. At the edge's own wavevector, the next band of its spin lies 0.40 eV higher. Among the states within 0.1 eV of the edge, that vertical distance falls to about 0.28 eV.", "Holes: 0.18 mₑ along c, 0.45 along a and 92 along b, with a harmonic mean of 0.39. Their density-of-states mass, with all bands and valleys, is 1.14 mₑ. At the edge's own wavevector, the next band of its spin lies 0.57 eV lower. Among the states within 0.1 eV of the edge, that vertical distance falls to about 0.39 eV.", "The gap of these bands, 0.19 eV, is well under HSE06's, 1.26, but HSE06 can overstate the gaps of such compounds, so either may be the nearer.", "The real crystal may be a metal, without these band edges.", "The magnetic cell is twice as large as the crystal's primitive cell. That folds the bands, so the next band can be the same one, brought from another wavevector.", "The remaining notes are on the crystal's structure and ground state.", "In its magnetic order, a distortion strains the crystal by up to 0.7% and shifts atoms by up to 0.04 Å, which is averaged out in the structure that is given.", "Calculated moments can open a gap as narrow as this crystal's in one that is really a metal, as r²SCAN's do in TaSe₂, though a real gap may also be wider."]}, "run_times": {"this_property": ["r²SCAN single point with band energies, 5 runs (24 atoms, 72 k-points, spin-polarised): from 28 s (bands at 61 k-points) to 1.9 min (bands at 320 k-points) on 16 vCPUs, summing to 4.8 min.", "BoltzTraP2, band interpolation and Boltzmann transport (24 atoms, 10 bands, 587 irreducible k-points): 10 s on 4 vCPUs (AMD EPYC).", "Together these used 77 vCPU-minutes."]}}